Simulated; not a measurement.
{"guest": "Mg", "face": "Al₃Ti(110)", "about": "Mg in place of Ti, from the face inwards. That bears on whether it gathers at the face of a growing film of Al3Ti, or is buried in it. The face was cut from the crystal with a = 3.83, c = 8.61 Å, with Al outermost.", "method": "Plane-wave PAW DFT in VASP 6.6.1, with its usual datasets at 450 eV. rev-vdW-DF2 made the structures, from the proposals of the learned potential PET-MAD. RPBE, BEEF-vdW and r²SCAN+rVV10 are single points on those, with all lengths scaled to each one's own lattice. The face is an ideal one, in a small cell with no other defect, and energies are electronic unless they say otherwise. The slab is Al42Ti12, 10.8 Å thick with its lowest 18 atoms held, in a cell of 0.70 nm² by 24.3 Å. Its k-mesh is 3×3 for structures and 4×4 shifted for energies, which are extrapolated from a Gaussian smearing of 0.2 eV, and have a dipole correction. The slab's runs have no spin, and each state was tested for a magnet from one start in rev-vdW-DF2. Against rev-vdW-DF2's, lengths are +1.0% in RPBE, +0.1% in BEEF-vdW, -0.4% in r²SCAN+rVV10. The guest is counted from solid Mg, and the atom that it replaces from solid Ti, which needn't be in equilibrium with this compound.", "search": "One Ti atom was replaced in each of 2 of its planes. At each site, PET-MAD relaxed 32 starts up to 1.5 Å off the site, and DFT the lowest one or two that stayed within 2.4 Å of it and left the other atoms on theirs. Any structure in which whole planes of the film had slid was set aside, even if lower, since these values are for the unfaulted film. The guest may be lower between the atoms, on top of the face, or where a neighbour has filled the site, none of which is sought here, and nor is any barrier.", "known_errors": ["Our check against measurements, mostly quoted ones, had only lone atoms in pure metals, with no halogen and only two on a lattice site. It added the interstitials' zero-point energies. For the deepest H's energy against the enthalpy of solution in the bulk, in 14 cases (H), rev-vdW-DF2 was off by a mean 0.11 eV (24% of their mean size), and by 21% in the changes between them, which met our mark. The first figure is 42% in RPBE, 52% in BEEF-vdW and 23% in r²SCAN+rVV10. For the face's state against the deepest, beside the enthalpy of segregation, in 15 cases (C, S, Si and H), rev-vdW-DF2 was off by a mean 0.29 eV (23% of their mean size), and by 56% in the changes between them, which missed our mark. The first figure is 25% in RPBE, 25% in BEEF-vdW and 30% in r²SCAN+rVV10. Those on a lattice site were off by 0.70 eV (50%) and 0.75 eV (79%), against measurements that we had marked beforehand as weak.", "In random samples, the differences between a case's states and tops moved by a mean 0.01 eV (1% of their mean size) and at most 0.10 eV, in 174 cases, with two more k-points each way in rev-vdW-DF2. Lone atoms' formation energies then moved by a mean 0.01 eV (1% of their mean size) and at most 0.14 eV, in 171 cases. The Bader charges' grid wasn't tested.", "Our DFT code, a second code with its own datasets, differed on the energies between states and tops by a mean 0.02 eV (1% of their mean size) and at most 0.14 eV, in 122 cases, and in r²SCAN+rVV10 by a mean 0.02 eV (1% of their mean size) and at most 0.15 eV, in 122 cases. It didn't repeat the formation energies.", "On lattice sites, a larger slab moved those differences in rev-vdW-DF2 by a mean 0.11 eV (13% of their mean size) and at most 0.53 eV, in 18 cases, and the formation energies by a mean 0.09 eV (5% of their mean size) and at most 0.59 eV, in 20 cases.", "Between the atoms, a larger slab moved those differences in rev-vdW-DF2 by a mean 0.08 eV (4% of their mean size) and at most 0.37 eV, in 9 cases, and the formation energies by a mean 0.05 eV (4% of their mean size) and at most 0.20 eV, in 9 cases.", "With three times the starts, on the same potential, 1 of 119 states and 1 of 15 tops were new or over 0.05 eV lower."], "sites": [{"site_under_the_outermost_atoms_Å": 1.3, "the_guest_lies": "in the site", "formation_energy_eV": {"rev-vdW-DF2": 1.45, "RPBE": 1.52, "BEEF-vdW": 1.54, "r²SCAN+rVV10": 1.69, "range": "0.24 eV, 15% of their mean size", "signs": "agree"}, "energy_over_that_at_4.0_Å_eV": {"rev-vdW-DF2": -0.04, "RPBE": 0.04, "BEEF-vdW": -0.01, "r²SCAN+rVV10": 0.04, "range": "0.08 eV, of values near zero", "signs": "differ"}, "in_rev-vdW-DF2": {"move_off_the_site_Å": 0.41, "height_over_the_clean_face's_outermost_atoms_Å": -0.84, "nearest_neighbours_Å": {"Al": [2.76, 2.76, 2.89, 2.89, 2.89, 2.89, 3.04, 3.13, 3.13, 3.13, 3.13]}, "bader_charge_e": 1.42, "largest_move_of_a_film_atom_Å": 0.24, "it_and_its_neighbours_Å": "Mg 0.00 0.00 -0.84; Al -2.43 -1.29 -1.13; Al 2.43 1.28 -1.13; Al -0.11 -2.71 0.14; Al -2.31 1.43 0.14; Al 0.11 2.71 0.14; Al 2.31 -1.43 0.14; Al 0.00 0.00 -3.88; Al -2.23 1.27 -2.64; Al 0.21 2.56 -2.64; Al -0.20 -2.56 -2.64; Al 2.23 -1.27 -2.64"}}, {"site_under_the_outermost_atoms_Å": 4.0, "the_guest_lies": "in the site", "formation_energy_eV": {"rev-vdW-DF2": 1.49, "RPBE": 1.48, "BEEF-vdW": 1.55, "r²SCAN+rVV10": 1.66, "range": "0.18 eV, 12% of their mean size", "signs": "agree"}, "in_rev-vdW-DF2": {"move_off_the_site_Å": 0.18, "height_over_the_clean_face's_outermost_atoms_Å": -3.85, "nearest_neighbours_Å": {"Al": [2.76, 2.76, 2.87, 2.9, 2.9, 2.9, 2.9, 2.99, 2.99, 2.99, 2.99, 3.03]}, "bader_charge_e": 1.46, "largest_move_of_a_film_atom_Å": 0.29, "it_and_its_neighbours_Å": "Mg 0.00 0.00 -3.85; Al -2.44 -1.29 -3.93; Al 2.44 1.29 -3.94; Al 0.00 0.00 -6.72; Al 2.26 -1.30 -2.58; Al 0.20 2.60 -2.58; Al -0.20 -2.60 -2.58; Al -2.26 1.30 -2.58; Al -2.24 1.27 -5.38; Al 0.20 2.57 -5.38; Al -0.20 -2.57 -5.38; Al 2.24 -1.27 -5.38; Al 0.00 0.00 -0.82"}}], "run_times": ["rev-vdW-DF2 single points on a crystal at several volumes in VASP, 3 runs (2 to 4 atoms): 495 to 546 s each on 16 vCPUs (AMD EPYC).", "RPBE single points on a crystal at several volumes in VASP, 3 runs (2 to 4 atoms): 32 to 63 s each on 16 vCPUs (AMD EPYC).", "BEEF-vdW single points on a crystal at several volumes in VASP, 3 runs (2 to 4 atoms): 449 to 553 s each on 16 vCPUs (AMD EPYC).", "r²SCAN+rVV10 single points on a crystal at several volumes in VASP, 3 runs (2 to 4 atoms): 160 to 242 s each on 16 vCPUs (AMD EPYC).", "a search with the learned potential PET-MAD, 3 runs (54 atoms): 28 to 44 s each on 16 vCPUs (AMD EPYC, Intel Xeon).", "rev-vdW-DF2 relaxation of a slab in VASP, with the learned potential PET-MAD choosing the steps, 4 runs (54 atoms): 425 to 758 s each on 16 vCPUs (AMD EPYC, Intel Xeon).", "rev-vdW-DF2 single point on a slab in VASP, with Bader's charges by critic2, 3 runs (54 atoms): 638 to 1,286 s each on 16 vCPUs (AMD EPYC, Intel Xeon).", "RPBE, BEEF-vdW and r²SCAN+rVV10 single points on a slab in VASP, 3 runs (54 atoms): 2,041 to 8,950 s each on 16 vCPUs (AMD EPYC).", "rev-vdW-DF2 test for spin in VASP, 3 runs (54 atoms): 794 to 1,162 s each on 16 vCPUs (AMD EPYC, Intel Xeon)."]}